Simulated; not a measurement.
{"formula": "Ba2AuTeSe5", "space_group": "Cmc2_1", "property": "plasma frequency and Fermi velocity", "method": {"name": "r²SCAN+rVV10", "program": "The DFT code and BoltzTraP2 26.3.1", "known_error": "In our tests on 28 metals, its plasma frequencies missed the measured ones by 13% in the median and were mostly too high, most of all in the magnets Fe and FeSn, at 1.7 and 2.6 times the measured."}, "notes": ["BoltzTraP2 interpolated the bands from 551 irreducible k-points. The sums over the Fermi surface are at 300 K, without spin–orbit coupling. The plasma frequency is Drude's, unscreened. All electrons are taken to have one mean free path λ, which isn't calculated. Correlations that make electrons heavier are left out."], "caution": "Some of these results are doubtful; see the notes after them.", "values": {"plasma_frequency_eV": 1.98, "rms_fermi_velocity_1e5_m_per_s": 4.69, "resistivity_times_mean_free_path_1e-16_ohm_m2": 61.2, "lowest_plasma_frequency_eV": 0.1, "highest_plasma_frequency_eV": 2.73, "resistivity_times_mean_free_path_along_best_axis_1e-16_ohm_m2": 33.0, "resistivity_times_mean_free_path_along_worst_axis_1e-16_ohm_m2": null}, "structure": {"cell": {"a": 4.204, "b": 18.989, "c": 12.958}, "sites": [["Ba", "4a", 0, 0.117, 0], ["Ba", "4a", 0, 0.1216, 0.3835], ["Au", "4a", 0, 0.4742, 0.2575], ["Te", "4a", 0, 0.2079, 0.688], ["Se", "4a", 0, 0.0377, 0.6553], ["Se", "4a", 0, 0.2889, 0.0413], ["Se", "4a", 0, 0.2936, 0.3381], ["Se", "4a", 0, 0.3457, 0.6922], ["Se", "4a", 0, 0.4968, 0.9438]], "relaxed_in": "r²SCAN+rVV10", "starting_structure": "a calculated one from the Alexandria database"}, "ground_state": {"method": "r²SCAN+rVV10", "program": "dft", "energy_above_hull_meV_per_atom": 73, "magnetic_order": "none"}, "notes_on_the_results": {"notes": ["The plasma frequency is 2.73 eV along a, 2.07 along c and 0.10 along b, with a root mean square of 1.98. On their own k-mesh, these sums have 0.20 states per eV and atom at the Fermi level.", "The resistivity times λ is 33.0 × 10⁻¹⁶ Ω m² along a, 53.5 along c and 21000 along b, with a harmonic mean of 61.2. A product of over 999 isn't given as a value, since it is only rough, and the k-mesh's noise can make it far too low.", "A plasma frequency under 0.2 eV may be mostly the k-mesh's noise."]}, "run_times": {"this_property": ["r²SCAN+rVV10 single point with band energies, 7 runs (18 atoms, 120 k-points): from 31 s (bands at 34 k-points) to 2.7 min (bands at 320 k-points) on 16 vCPUs, summing to 14 min.", "BoltzTraP2, band interpolation and Boltzmann transport, 4 runs (18 atoms, 4 bands): from 2 s (34 irreducible k-points) to 4 s (551 irreducible k-points) on 4 vCPUs (AMD EPYC), summing to 10 s.", "Together these used 3.6 vCPU-hours."]}}